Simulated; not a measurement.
{"formula": "LiHgPaCl6", "space_group": "P-31c", "property": "band gap under pressure", "method": {"name": "r²SCAN+rVV10, from cells of slightly less and more volume with the shape and atoms relaxed, at 0 K", "program": "dft", "known_error": "In our tests of r²SCAN on nine mostly stiff crystals without moments, the gap's dE/d ln V was on average 1.0 eV from the measured one and its dE/dP 7 meV per GPa, though a soft crystal's error per GPa can be many times that."}, "notes": ["The slopes leave out spin–orbit coupling, which can change them.", "The remaining notes are on the crystal's structure and ground state.", "Few compounds of Pa have been made, so a missing competing phase is likelier than usual.", "Where empty 5f levels set the gap, that in r²SCAN+rVV10 can be far narrower than a hybrid functional's, and we haven't tested it against measurement.", "With spin–orbit coupling a gap in r²SCAN+rVV10 is usually too narrow, so it needn't be nearer the real one than the gap without."], "caution": "The crystal's structure or ground state is in some doubt; see the notes after the results.", "values": {"gap_slope_with_pressure_meV_per_GPa": -340, "gap_slope_with_log_volume_eV": 2.03, "least_direct_gap_slope_with_log_volume_eV": 2.03, "hydrostatic_bulk_modulus_GPa": 6.0}, "structure": {"cell": {"a": 6.471, "c": 16.758}, "sites": [["Li", "2c", "1/3", "2/3", 0.25], ["Hg", "2b", 0, 0, 0], ["Pa", "2d", "2/3", "1/3", 0.25], ["Cl", "12i", 0.0001, 0.3516, 0.663]], "relaxed_in": "r²SCAN+rVV10", "starting_structure": "a calculated one from the Alexandria database"}, "ground_state": {"method": "r²SCAN+rVV10", "program": "dft", "energy_above_hull_meV_per_atom": 72, "band_gap_eV": 1.15, "band_gap_with_spin_orbit_eV": 1.02, "magnetic_order": "none"}, "notes_on_the_results": {"notes": ["With 2% less and more volume (steps of 0.02 in ln V), and the shape and atoms relaxed, the pressure changes by +0.13 and −0.11 GPa, which is a bulk modulus of 6.0 GPa. Each 1% of volume changes a by 0.12% and c by 0.76%.", "The r²SCAN+rVV10 gap changes by −42 meV when squeezed and by +39 meV when stretched, so dE/d ln V is 2.03 eV and dE/dP is −340.3 meV per GPa.", "The gap stays direct, so the least direct gap has nearly the same slope.", "The remaining notes are on the crystal's structure and ground state.", "The crystal's strongest bonds, judged by their lengths, formed layers before its relaxation, and now form a three-dimensional network."]}, "run_times": {"this_property": ["r²SCAN+rVV10 relaxation in a fixed cell, 5 runs (18 atoms, 75 k-points): from 6 s (1 step) to 27 s (3 steps) on 16 vCPUs, summing to 87 s.", "r²SCAN+rVV10 single point with band energies, 3 runs (18 atoms, 32 k-points, bands at 21 k-points): 6 to 18 s each on 16 vCPUs, summing to 35 s.", "Together these used 33 vCPU-minutes."]}}